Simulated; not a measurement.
{"formula": "Ta2Fe3Sn", "space_group": "P6_3/mmc", "property": "altermagnetism and spin splitting", "method": {"name": "r²SCAN", "program": "dft", "known_error": "Its classing of a given order agreed with a second analysis for all 137 antiferromagnets in our tests, so it is as sure as the calculated order and structure."}, "notes": ["The values leave out spin–orbit coupling.", "The remaining notes are on the crystal's structure and ground state.", "r²SCAN puts the magnetic metals Cr, Fe and Co too low in energy beside many of their compounds, so one that has been made can seem unstable, most of all where that element is among its competing phases. r²SCAN puts grey tin, the reference for Sn, about 0.1 eV per atom too far below white tin, the metal (against the real difference in Mehl et al., arXiv:2010.07168). So a metal's formation energy can be about 0.1 eV too high for each Sn atom, as our fit to measured intermetallics also finds, with a wide scatter. That changes its energy above the hull only where elemental Sn is a competing phase.", "r²SCAN can give a metal moments that are too large, or that the real one lacks, and can choose the wrong order."], "structure": {"cell": {"a": 4.963, "c": 8.401}, "sites": [["Ta", "4f", "1/3", "2/3", 0.0675], ["Fe", "6h", 0.8237, 0.6474, 0.25], ["Sn", "2a", 0, 0, 0]], "relaxed_in": "r²SCAN", "starting_structure": "a guess, made by putting other elements into a structure that a learned potential had relaxed, and scaling its cell"}, "values": {"is_altermagnet": false, "largest_spin_moment_within_a_sphere_μB": 2.5, "best_other_order_less_best_altermagnet_meV_per_magnetic_atom": -240}, "ground_state": {"method": "r²SCAN", "program": "dft", "energy_above_hull_meV_per_atom": 49, "magnetic_order": "antiferromagnetic"}, "notes_on_the_results": {"notes": ["In the calculated order, spins are parallel out to 4.30 Å, and opposed in all of the Fe–Fe pairs at 4.47 Å and in none at 4.96 Å. The real crystal's pattern can be another.", "It isn't an altermagnet, since an inversion takes one spin's atoms to the other's, which makes the two spins' bands the same at every k-point. Of the orders that were searched, the best altermagnet lies 240 meV per Fe higher. That compares the best order of each sort on the structure and k-points of the search's rougher runs, and so leaves out what each gains by relaxing."]}}